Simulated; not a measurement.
{"formula": "BaSrCa2In4", "space_group": "R-3m", "property": "plasma frequency and Fermi velocity", "method": {"name": "r²SCAN", "program": "The DFT code and BoltzTraP2 26.3.1", "known_error": "In our tests on 28 metals, its plasma frequencies missed the measured ones by 13% in the median and were mostly too high, most of all in the magnets Fe and FeSn, at 1.7 and 2.6 times the measured."}, "notes": ["BoltzTraP2 interpolated the bands from 4336 irreducible k-points. The sums over the Fermi surface are at 300 K, without spin–orbit coupling. The plasma frequency is Drude's, unscreened. All electrons are taken to have one mean free path λ, which isn't calculated. Correlations that make electrons heavier are left out."], "values": {"plasma_frequency_eV": 4.28, "rms_fermi_velocity_1e5_m_per_s": 6.81, "resistivity_times_mean_free_path_1e-16_ohm_m2": 19.9, "lowest_plasma_frequency_eV": 4.26, "highest_plasma_frequency_eV": 4.33, "resistivity_times_mean_free_path_along_best_axis_1e-16_ohm_m2": 19.4, "resistivity_times_mean_free_path_along_worst_axis_1e-16_ohm_m2": 20.1}, "structure": {"cell": {"a": 5.671, "c": 27.746}, "sites": [["Ba", "3a", 0, 0, 0], ["Sr", "3b", 0, 0, 0.5], ["Ca", "6c", 0, 0, 0.2495], ["In", "6c", 0, 0, 0.1266], ["In", "6c", 0, 0, 0.3775]], "relaxed_in": "r²SCAN", "starting_structure": "a calculated one from the Alexandria database"}, "ground_state": {"method": "r²SCAN", "program": "dft", "energy_above_hull_meV_per_atom": 52, "magnetic_order": "none"}, "notes_on_the_results": {"notes": ["The plasma frequency is 4.26 eV in the ab plane and 4.33 along c, with a root mean square of 4.28. On their own k-mesh, these sums have 0.49 states per eV and atom at the Fermi level.", "The resistivity times λ is 20.1 × 10⁻¹⁶ Ω m² in the ab plane and 19.4 along c, with a harmonic mean of 19.9."]}, "run_times": {"this_property": ["r²SCAN single point with band energies (8 atoms, 196 k-points, bands at 35 k-points): 18 s on 4 vCPUs (AMD EPYC).", "r²SCAN single point with band energies, 11 runs (8 atoms, 196 k-points): from 13 s (bands at 320 k-points) to 50 s (bands at 1,513 k-points) on 16 vCPUs (AMD EPYC), summing to 4.4 min.", "BoltzTraP2, band interpolation and Boltzmann transport, 5 runs (8 atoms, 5 bands): from 7 s (35 irreducible k-points) to 31 s (1,513 irreducible k-points) on 4 vCPUs (AMD EPYC), summing to 71 s.", "BoltzTraP2, band interpolation and Boltzmann transport (8 atoms, 5 bands, 4,336 irreducible k-points): 96 s on 32 vCPUs (AMD EPYC).", "Together these used 2.1 vCPU-hours."]}}